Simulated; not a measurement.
{"fragment": "Si3H8", "formula": "Si3H8", "covered_by": "F*, 18 in the cell, or 14.5 a nm²", "face": "tetragonal MoSi₂(112)", "about": "Part of a network of reactions for the thermal atomic layer deposition of MoSi2 on itself. The slab was cut from the crystal at rev-vdW-DF2's lattice (a = 3.215, c = 7.867 Å), and is 8.3 Å thick, with its lowest 57% of atoms held and Si outermost. In rev-vdW-DF2 it had the lowest surface energy of 19 endings of 9 low-index faces that aren't polar, each in its smallest cell, at chemical potentials midway between those of the film's equilibria with its two neighbouring solids. In rev-vdW-DF2's tests of this slab with Cl, CO and an adatom, a finer k-mesh than the energies' moved an energy of adsorption by up to 0.02 eV (1.8%), a wider cell (where the site was the same) by 0.03 eV (2.3%), and more held layers by 0.09 eV (7.4%), where the percentages are of those energies' mean size. Its outer atoms shift off their symmetric places, in patterns that lie within 0.02 eV a cell of one another. The film is taken to be this form of the crystal, though it may grow in another, or be amorphous.", "method": "Plane-wave PAW DFT in our DFT code. rev-vdW-DF2 made the structures and vibrations, from starts that learned potentials proposed, and r²SCAN+rVV10, optB88-vdW and RPBE are single points on those structures. optB88-vdW is close kin to rev-vdW-DF2, so their agreement shows little. RPBE has no dispersion, so it binds large fragments too weakly, to the slab and to each other. A star marks what is adsorbed. Energies are electronic, with no zero-point energy unless they say so. PET-MAD ran with D3 dispersion. The slab is Mo24Si60, with its lowest 48 atoms held, in a cell of 1.24 nm² by 27.5 Å, with a dipole correction. Its k-mesh is 2×2 shifted for structures and 3×3 for energies, which are extrapolated from a Gaussian smearing of 0.2 eV. Each energy had a search for lower electronic states. rev-vdW-DF2's also tested for a magnet, and the other methods have spin only where it found one. In a bond or a structure the slab's atoms are marked (s) and the layer's (l), and z is from the slab's highest atom under the layer alone. Atoms count as bonded within 1.22 times the sum of their covalent radii plus 0.1 Å, and hollows of different stacking aren't told apart. Wavenumbers are with the slab held still, so by the reduced mass the stretch of a bond to one of its atoms is too low, by up to about half where that atom is much the lighter. The layer is held still too, so the stretch of a heavy atom's bond to one of its light atoms can be several times too low. The layer's copies are spectators, and whatever the equation names is added to them. Every structure has that same count, which stay whole on the slab but are arranged anew, and its energy is taken against the layer alone, as its own search arranged it, which needn't be the lowest way. What is added can squeeze the spectators into the rest of a small cell, which can cost more than on a wide face at this coverage. Only a metal atom that is added, bare or in a complex, may bond to spectators, and not if one of its ligands is their like. Any other bond to one counts as another species, and so as another step. Whether such a layer would form, or last at a process's temperature, isn't tested here.", "the_layer_alone_in_rev-vdW-DF2": {"copies_by_their_bonds": {"F to 1 Si": 13, "F to 1 Mo and 1 Si": 3, "F to 2 Si": 2}, "it_rebuilds_the_face": "It moves atoms of the slab by up to about 1.5 Å."}, "known_errors": ["Against 9 binding energies of H, O and small molecules on Ru, Rh and Ir, derived from measurements, the mean absolute error was 0.33 eV (29% of the mean size) in rev-vdW-DF2, 0.49 (43%) in r²SCAN+rVV10, 0.33 (29%) in optB88-vdW and 0.29 (25%) in RPBE. In rev-vdW-DF2, all of them were too strong. RPBE's error is mostly that of NH₃ and two alkanes, which it binds too weakly or not at all. In rev-vdW-DF2, 7 differences between them of over 0.2 eV (0.61 on average) were 25% off, and 100% had the right sign. So rev-vdW-DF2 missed our pass mark (0.2 eV and 25%, with differences under 50% off and 85% right in sign). Trends between faces are barely tested. No measured case had a halogen, a precursor or a large ligand, or was on Mo or a compound.", "That check is of clean faces. Among spectators only two values were checked, water's binding among O on Ru and CO's barrier to burning among O on Rh (with 0.44 of a layer, against the measured 0.5), and the mean absolute error was 0.18 eV (20% of the mean size) in rev-vdW-DF2, 0.33 (37%) in r²SCAN+rVV10, 0.18 (21%) in optB88-vdW and 0.27 (30%) in RPBE. These are too few for a pass.", "A lower arrangement may exist. A fragment that is no step's reactant has seldom had such a start.", "Of 161 random states and tops on covered faces, a search twice as long from another seed found one lower by over 0.1 eV for 29 (18%), by 1.12 eV at most, and only a higher one for 25. It found one for 1 of the 2 that had none.", "In 14 random cases with no spin in the narrower cells, VASP's r²SCAN+rVV10 gave the saddles' heights over their two ends within 0.008 eV of this program's on average (1.0% of their mean size), and 0.04 eV at worst."], "search": "The learned potential PET-MAD relaxed 112 starts, and then 64 changes to the lowest. The starts brought the free molecule down onto the layer or into a hole in it, or took its poses from the clean face, so a lower form may lie behind a barrier. Some were set aside, as one of the slab's atoms left its site (22 starts); a spectator rose out of contact with the slab (1 start). Another learned potential relaxed the lowest again. DFT relaxed 6 of the proposed structures. The given state is from one that was taken from the path of a step.", "reaction": "Si3H8(g) → Si3H8*", "its_energy_eV": {"covered": {"rev-vdW-DF2": -0.59, "r²SCAN+rVV10": -0.61, "optB88-vdW": -0.78, "RPBE": 0.3, "range": "1.08 eV, 189% of their mean size (0.19 eV without RPBE)", "signs": "differ, but only by RPBE's"}, "clean": {"rev-vdW-DF2": -0.55, "r²SCAN+rVV10": -0.53, "optB88-vdW": -0.64, "RPBE": 0.28}}, "rise_from_the_clean_face_eV": {"rev-vdW-DF2": -0.04, "r²SCAN+rVV10": -0.08, "optB88-vdW": -0.14, "RPBE": 0.03, "range": "0.17 eV, of values near zero (0.10 eV without RPBE)", "signs": "too near zero to tell"}, "in_rev-vdW-DF2": {"bonded": "no bond to the slab", "bonded_on_the_clean_face": "no bond to the slab", "bonds_to_the_slab_Å": "none, and the nearest contact is 2.33 Å", "own_bonds_Å": {"Si1–H2": 1.49, "Si1–H3": 1.49, "Si1–H4": 1.49, "Si1–Si5": 2.35, "Si5–H6": 1.49, "Si5–H7": 1.53, "Si5–Si8": 2.35, "Si8–H9": 1.5, "Si8–H10": 1.49, "Si8–H11": 1.49}, "bader_charge_e": 0.12, "bader_charges_e": {"Si1": 2.02, "Si5": 1.1, "Si8": 2.04}, "work_function_eV": {"the_layer_alone": 6.65, "with_it": 6.31}, "wavenumbers_cm-1": "28 42 57 65 89 107 115 175 180 361 379 418 425 469 548 573 682 689 835 844 879 911 913 920 921 1861 2145 2150 2162 2164 2166 2176 2179", "to_the_nearest_spectators_Å": ["H6–F(l) 2.64", "Si8–F(l) 3.11", "H3–F(l) 3.12"], "structure_Å": "Si1 0.00 0.00 3.35; H2 -0.63 -0.63 4.55; H3 -1.07 0.35 2.37; H4 0.72 1.24 3.77; Si5 1.51 -1.59 2.49; H6 0.83 -2.91 2.40; H7 1.89 -1.25 1.04; Si8 3.43 -1.74 3.82; H9 2.95 -1.82 5.24; H10 4.28 -0.52 3.66; H11 4.22 -2.97 3.51; F(l) 0.10 -5.25 1.42; F(l) 4.73 -1.81 1.00; F(l) -3.11 -0.47 0.16"}, "notes_on_the_results": {"doubts": ["Si3H8*, with the layer, moves an atom of the slab by about 1.5 Å, so it doesn't simply lie on the face as that was cut."]}, "run_times": ["a search for a fragment's layers with the learned potential PET-MAD (113 atoms): 2,383 s on 16 vCPUs (AMD EPYC).", "anneals by molecular dynamics, and relaxations with a learned potential, and not DFT (102 atoms): 85 s on one shared H100.", "relaxations with a learned potential, and not DFT, 2 runs (102 to 113 atoms): 1 to 3 s each on one shared H100.", "rev-vdW-DF2 relaxation of a slab in our DFT code, 11 runs (102 to 113 atoms): 58 to 353 s each on 16 vCPUs (AMD EPYC, Intel Xeon).", "rev-vdW-DF2 single point on a slab in our DFT code, with a search for lower electronic states, 6 runs (102 to 113 atoms): 32 to 393 s each on 16 vCPUs (AMD EPYC, Intel Xeon).", "a search for a fragment's poses with the learned potential PET-MAD (95 atoms): 628 s on 16 vCPUs (AMD EPYC).", "a search for a fragment's poses among spectators with the learned potential PET-MAD (113 atoms): 897 s on 16 vCPUs (Intel Xeon).", "r²SCAN+rVV10 single point on a slab in our DFT code, with a search for lower electronic states, 3 runs (102 to 113 atoms): 128 to 175 s each on 16 vCPUs (AMD EPYC).", "optB88-vdW single point on a slab in our DFT code, with a search for lower electronic states, 3 runs (102 to 113 atoms): 64 to 112 s each on 16 vCPUs (Intel Xeon).", "RPBE single point on a slab in our DFT code, with a search for lower electronic states, 3 runs (102 to 113 atoms): 32 to 84 s each on 16 vCPUs (AMD EPYC).", "rev-vdW-DF2 force constants of an adsorbate by finite differences in our DFT code, 2 runs (113 atoms): 422 to 570 s each on 16 vCPUs (AMD EPYC)."]}